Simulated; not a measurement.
{"formula": "CdZnTe2", "space_group": "P3m1", "property": "surface energy and band edges", "of": {"face": "(1 0 -1 2)", "terminations": ["half a plane of Zn, with Te at 1.18 Å beneath it as cut", "half a plane of Zn, with Te at 0.75 Å beneath it as cut"]}, "method": {"name": "r²SCAN+rVV10 on a slab, with HSE06 for the band edges that are marked so", "program": "dft", "known_error": "We haven't tested such a face's values against measurement."}, "notes": ["The cut leaves half of one plane on each side, and a face that ends in a whole plane can have very different values.", "The cut breaks 4.2 Cd–Te (2.79 to 2.81 Å) and 4.2 Zn–Te (2.64 to 2.69 Å) bonds per nm², for the two new faces together.", "The slab's two sides differ, so its energy and stress are their means, and any pair of numbers is in the order of the terminations.", "The slab is bare and stoichiometric. A learned potential (PET-OMat) chose its cut and starting positions, from which r²SCAN+rVV10 relaxed it, with its middle held. A reconstruction may have been missed.", "The remaining notes are on the crystal's structure and ground state.", "The gap in r²SCAN+rVV10 is typically 20 to 30% too narrow, by our tests.", "With spin–orbit coupling a gap in r²SCAN+rVV10 is usually too narrow, so it needn't be nearer the real one than the gap without."], "caution": "Some of these results are doubtful; see the notes after them.", "structure": {"cell": {"a": 4.434, "c": 7.355}, "sites": [["Cd", "1a", 0, 0, 0], ["Zn", "1b", "1/3", "2/3", 0.4924], ["Te", "1a", 0, 0, 0.3819], ["Te", "1b", "1/3", "2/3", 0.8508]], "relaxed_in": "r²SCAN+rVV10", "starting_structure": "a calculated one from the Alexandria database", "slab": {"atoms": 64, "thickness_A": 21.2, "surface_cell": {"a": 8.87, "b": 10.63, "gamma": 90.0}}}, "values": {"mean_surface_energy_J_per_m2": 0.5, "ionisation_energy_eV": null, "electron_affinity_eV": null, "mean_tensile_surface_stress_averaged_over_directions_N_per_m": 0.0, "outer_atoms_move_out_from_slab_middle_A": [{"Zn": -1.53}, {"Zn": -1.49}]}, "ground_state": {"method": "r²SCAN+rVV10", "program": "dft", "energy_above_hull_meV_per_atom": 25, "magnetic_order": "none"}, "notes_on_the_results": {"notes": ["Once relaxed, the slab seems to have an electric field inside, which tilts its levels from one face to the other. So its levels are unreliable, and aren't given as values.", "Relaxing moves Zn atoms by up to 1.6 Å, so the values are of a face that has rearranged, and may no longer end as it was cut.", "The values leave out spin–orbit coupling, which takes the crystal's gap from 1.25 to 0.98 eV, and can move both band edges.", "Another cut of this face gives 0.57 J/m², as the mean of its two sides.", "The remaining notes are on the crystal's structure and ground state.", "Another structure of this formula, one from the Materials Project in space group I-42d, lies 22 meV per atom below the crystal."]}, "run_times": {"this_property": ["The learned potential PET-OMat, first guess at the structure, which DFT may not use (4 atoms): 12 s on 4 vCPUs (Intel Xeon).", "The learned potential PET-OMat, screening and relaxations of candidate slabs, 3 runs (at most 128 atoms): from 29 s (1 face) to 2.5 min (12 faces) on 16 vCPUs, summing to 3.8 min.", "r²SCAN+rVV10 relaxation in a fixed cell, 8 runs (cell with vacuum): from 20 s (16 atoms, 12 k-points, 6 steps) to 2.4 min (64 atoms, 9 k-points, 5 steps) on 16 vCPUs (AMD EPYC), summing to 9.1 min.", "r²SCAN+rVV10 single point, 17 runs: from 18 s (24 atoms, 15 k-points, cell with vacuum) to 5.8 min (64 atoms, 42 k-points, cell with vacuum) on 16 vCPUs (AMD EPYC), summing to 28 min.", "r²SCAN+rVV10 single point, 7 runs: from 9 s (4 atoms, 99 k-points) to 40 s (28 atoms, 4 k-points, cell with vacuum) on 4 vCPUs (AMD EPYC), summing to 2.5 min.", "r²SCAN+rVV10 single point with band energies, 4 runs (cell with vacuum): from 53 s (24 atoms, 15 k-points, bands at 26 k-points) to 3.4 min (64 atoms, 12 k-points, bands at 14 k-points) on 16 vCPUs (AMD EPYC), summing to 9.1 min.", "r²SCAN+rVV10 single point with band energies, 2 runs (4 atoms, bands at 1 k-point): 7 s (144 k-points) and 7 s (75 k-points) on 4 vCPUs (AMD EPYC).", "HSE06 single point (4 atoms, 144 k-points): 12 s on 16 vCPUs (AMD EPYC).", "HSE06 single point, 2 runs (cell with vacuum): 4.3 min (16 atoms, 6 k-points) and 16 min (28 atoms, 4 k-points) on 16 vCPUs (AMD EPYC).", "HSE06 single point, 2 runs (48 atoms, 4 k-points, cell with vacuum): 32 to 57 min each on 32 vCPUs (AMD EPYC).", "Together these used 66 vCPU-hours.", "These runs were for 5 cuts of its faces together."]}}